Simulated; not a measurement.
{"material": "Au(001) on CaF₂(111) (fluorite structure)", "family": "metal films on oxides and halides", "design": {"metal": "Au(001)", "substrate": "CaF2(111)"}, "interface": "Au(001) on CaF₂(111) (fluorite structure)", "metal_structure": "fcc", "model": "A clean film on a clean face, at 0 K. It is strained to a common cell with at least six of its atoms to a layer, and never to a smaller one or a multiple of that, even where the two lattices match, so it usually meets the face at many different sites. The work of adhesion is the work to part them, or twice the metal's surface energy if that is less. The contact angle follows from it by the Young–Dupré equation.", "method": "r²SCAN+rVV10 with PAW at 450 eV, in the DFT code. The learned potential PET-MAD searched for the face's reconstruction and the film's placing, and DFT relaxed the lowest that it found, with the ceramic's lower half held and the film's outer layers rigid. There is no dipole correction. Each material's crystal and surface energy, and an insulator's band edges, were calculated once beforehand, and aren't among this design's timed runs.", "check_against_measurements": {"summary": "The work of adhesion was compared with published wetting, mostly read at second hand (Harding 1970, Ogino 1973, Li 1992, Gladkikh 2015, and others). Nearly all is of liquid drops, whose works were divided by 0.78, the median ratio of the liquids' measured tensions to the calculated surface energies. On 46 pairs, changes were 0.73 J/m² off, against 0.84 for predicting none, but changes of substrate alone were no better than predicting none, and Fe, Co and Ni on silica came out about 1 J/m² too low. So the least change is supported only for a change of metal. A single contact angle, fitted to all pairs, does better, at 0.60. Pairs that reacted in the laboratory were left out, though some are allowed here, such as Ti on MgO. The angle was not scored, and the height and the barrier are unchecked. Three pairs that were found later, on Y₂O₃ and BaTiO₃, were missed by 0.4 to 0.6 J/m², and leave those figures nearly as they are. Only 16 of the listed crystals were compared, so the rest are unchecked, as are films of Sb, Bi and compounds.", "properties": {"work of adhesion": {"bar": "missed, with an error in a change of 0.73 J/m² where at most 0.45 was allowed, and 73% of signs right where 80% were needed", "least_change_taken_as_resolved": "0.8 J/m²"}}, "failed": {"a work of adhesion's change between two substrates": "an error in a change of 0.68 J/m², against a bar of 0.45 and 0.60 for predicting no change"}}, "work_of_adhesion_J_per_m2": 0.44, "work_to_part_J_per_m2": 0.44, "work_to_part_before_sides_relax_J_per_m2": 0.44, "work_to_part_by_PET_MAD_J_per_m2": 0.21, "given_back_as_sides_relax_J_per_m2": {"film": 0.0, "ceramic": 0.0}, "contact_angle_degrees": 133, "metal_surface_energy_J_per_m2": 1.39, "ceramic_surface_energy_mean_of_both_faces_J_per_m2": 0.6, "first_layer_above_highest_ceramic_atom_angstrom": 2.65, "first_layer_to_nearest_ceramic_atom": {"Au–F": {"least_angstrom": 2.65, "mean_angstrom": 3.0, "film_atoms": 12, "film_atoms_near_the_least": 5, "near_means_within_angstrom": 0.35}, "Au–Ca": {"least_angstrom": 3.5, "mean_angstrom": 3.73, "film_atoms": 12, "film_atoms_near_the_least": 8, "near_means_within_angstrom": 0.35}}, "in_the_top_angstrom_of_a_cell_of_the_bare_face": "1 F and 1 Ca", "area_angstrom2": 101.6, "film_principal_strains": [0.0516, -0.042], "angle_as_laid_between_film_shortest_in_plane_bond_and_face_shortest_repeat_degrees": 5.2, "k_mesh": [4, 2, 1], "electron_barrier_with_HSE06_edges_eV": 4.57, "ceramic_HSE06_gap_on_its_mesh_eV": 9.53, "barrier_range_over_the_middle_atoms_eV": 0.06, "barrier_definition": "The bulk's HSE06 conduction edge, lined up on the electrostatic potential at the slab's middle atoms, less the slab's r²SCAN+rVV10 Fermi level. The range is the span of those atoms' line-ups. That span is between single sites of a thin, relaxed slab, and isn't the mean's error. In 173 test designs the innermost atoms alone moved the mean by at most about 0.25 eV.", "bulk_HSE06_and_r2SCAN_edges_seconds_on_16_CPUs": 4, "structure_relaxed_by_PET_MAD": {"cell_angstrom": [[5.745, 3.317, 0.0], [-7.66, 13.267, 0.0], [0.0, 0.0, 27.758]], "elements": ["F", "F", "F", "F", "F", "F", "F", "F", "Ca", "Ca", "Ca", "Ca", "Ca", "Ca", "Ca", "Ca", "F", "F", "F", "F", "F", "F", "F", "F", "F", "F", "F", "F", "F", "F", "F", "F", "Ca", "Ca", "Ca", "Ca", "Ca", "Ca", "Ca", "Ca", "F", "F", "F", "F", "F", "F", "F", "F", "F", "F", "F", "F", "F", "F", "F", "F", "Ca", "Ca", "Ca", "Ca", "Ca", "Ca", "Ca", "Ca", "F", "F", "F", "F", "F", "F", "F", "F", "Au", "Au", "Au", "Au", "Au", "Au", "Au", "Au", "Au", "Au", "Au", "Au", "Au", "Au", "Au", "Au", "Au", "Au", "Au", "Au", "Au", "Au", "Au", "Au", "Au", "Au", "Au", "Au", "Au", "Au", "Au", "Au", "Au", "Au", "Au", "Au", "Au", "Au", "Au", "Au", "Au", "Au", "Au", "Au", "Au", "Au", "Au", "Au"], "positions_angstrom": [[-1.91, 12.162, 5.5], [-5.74, 12.162, 5.5], [0.004, 8.845, 5.5], [-3.825, 8.845, 5.5], [1.919, 5.528, 5.5], [-1.91, 5.528, 5.5], [-3.825, 15.478, 5.5], [0.004, 2.212, 5.5], [-3.828, 11.054, 6.313], [-1.914, 14.371, 6.313], [-1.914, 7.737, 6.313], [0.001, 11.054, 6.313], [0.001, 4.42, 6.313], [1.916, 7.737, 6.313], [-5.743, 14.371, 6.313], [3.831, 4.42, 6.313], [-5.742, 9.95, 7.116], [-3.827, 13.266, 7.116], [-3.827, 6.633, 7.116], [-1.912, 9.95, 7.116], [-1.912, 3.316, 7.116], [0.002, 6.633, 7.116], [-7.657, 13.266, 7.116], [1.917, 3.316, 7.116], [-3.829, 11.056, 8.659], [-1.914, 14.372, 8.659], [-1.914, 7.739, 8.659], [0.001, 11.056, 8.659], [0.001, 4.422, 8.659], [1.916, 7.739, 8.659], [-5.744, 14.372, 8.659], [3.83, 4.422, 8.659], [-5.745, 9.95, 9.454], [-3.83, 13.267, 9.454], [-3.83, 6.633, 9.454], [-1.915, 9.95, 9.454], [-1.915, 3.317, 9.454], [-0.0, 6.633, 9.454], [0.0, 0.0, 9.454], [1.915, 3.317, 9.454], [-1.914, 12.163, 10.283], [-5.743, 12.162, 10.279], [-0.003, 8.848, 10.282], [-3.833, 8.844, 10.284], [1.917, 5.526, 10.284], [-1.914, 5.53, 10.283], [3.831, 2.212, 10.278], [-0.0, 2.211, 10.28], [-0.002, 13.274, 11.843], [-3.829, 13.27, 11.838], [1.909, 9.946, 11.845], [-1.929, 9.95, 11.842], [3.833, 6.634, 11.843], [0.004, 6.636, 11.842], [-1.91, 16.581, 11.838], [1.916, 3.31, 11.84], [-1.917, 12.155, 12.604], [-5.743, 12.162, 12.6], [-0.008, 8.845, 12.609], [-3.84, 8.839, 12.612], [1.919, 5.526, 12.613], [-1.912, 5.529, 12.61], [3.825, 2.219, 12.598], [-0.005, 2.214, 12.605], [-3.838, 11.07, 13.466], [-1.918, 14.377, 13.448], [-1.921, 7.737, 13.446], [-0.017, 11.062, 13.443], [0.011, 4.424, 13.448], [1.924, 7.735, 13.46], [-5.745, 14.364, 13.454], [3.836, 4.415, 13.444], [-2.514, 18.789, 16.098], [-4.282, 16.288, 16.09], [-0.305, 17.099, 16.059], [-4.739, 20.451, 16.067], [-0.75, 21.281, 16.074], [-5.242, 24.563, 16.082], [-6.993, 22.091, 16.095], [-2.988, 22.932, 16.078], [-7.474, 26.211, 16.071], [-9.233, 23.724, 16.07], [-9.706, 27.888, 16.055], [-5.71, 28.718, 16.062], [-0.529, 19.188, 18.128], [-2.283, 16.694, 18.119], [-4.043, 14.205, 18.104], [-2.764, 20.855, 18.121], [-4.522, 18.366, 18.122], [-3.244, 24.993, 18.132], [-4.993, 22.507, 18.134], [-6.749, 20.022, 18.13], [-5.479, 26.654, 18.119], [-7.234, 24.164, 18.126], [-7.716, 28.306, 18.107], [-9.47, 25.822, 18.117], [-2.525, 18.777, 20.208], [-4.28, 16.29, 20.208], [-0.291, 17.119, 20.208], [-4.759, 20.436, 20.208], [-0.77, 21.265, 20.208], [-5.238, 24.582, 20.208], [-6.993, 22.094, 20.208], [-3.004, 22.923, 20.208], [-7.472, 26.24, 20.208], [-9.227, 23.752, 20.208], [-9.706, 27.898, 20.208], [-5.716, 28.727, 20.208], [-0.53, 19.192, 22.258], [-2.286, 16.704, 22.258], [-4.041, 14.217, 22.258], [-2.764, 20.85, 22.258], [-4.52, 18.363, 22.258], [-3.243, 24.996, 22.258], [-4.998, 22.509, 22.258], [-6.754, 20.021, 22.258], [-5.477, 26.654, 22.258], [-7.232, 24.167, 22.258], [-7.711, 28.313, 22.258], [-9.466, 25.825, 22.258]]}, "structure_relaxed_by_DFT": {"cell_angstrom": [[5.745, 3.317, 0.0], [-7.66, 13.267, 0.0], [0.0, 0.0, 27.758]], "elements": ["F", "F", "F", "F", "F", "F", "F", "F", "Ca", "Ca", "Ca", "Ca", "Ca", "Ca", "Ca", "Ca", "F", "F", "F", "F", "F", "F", "F", "F", "F", "F", "F", "F", "F", "F", "F", "F", "Ca", "Ca", "Ca", "Ca", "Ca", "Ca", "Ca", "Ca", "F", "F", "F", "F", "F", "F", "F", "F", "F", "F", "F", "F", "F", "F", "F", "F", "Ca", "Ca", "Ca", "Ca", "Ca", "Ca", "Ca", "Ca", "F", "F", "F", "F", "F", "F", "F", "F", "Au", "Au", "Au", "Au", "Au", "Au", "Au", "Au", "Au", "Au", "Au", "Au", "Au", "Au", "Au", "Au", "Au", "Au", "Au", "Au", "Au", "Au", "Au", "Au", "Au", "Au", "Au", "Au", "Au", "Au", "Au", "Au", "Au", "Au", "Au", "Au", "Au", "Au", "Au", "Au", "Au", "Au", "Au", "Au", "Au", "Au", "Au", "Au"], "positions_angstrom": [[-1.91, 12.162, 5.5], [-5.74, 12.162, 5.5], [0.004, 8.845, 5.5], [-3.825, 8.845, 5.5], [1.919, 5.528, 5.5], [-1.91, 5.528, 5.5], [-3.825, 15.478, 5.5], [0.004, 2.212, 5.5], [-3.828, 11.054, 6.313], [-1.914, 14.371, 6.313], [-1.914, 7.737, 6.313], [0.001, 11.054, 6.313], [0.001, 4.42, 6.313], [1.916, 7.737, 6.313], [-5.743, 14.371, 6.313], [3.831, 4.42, 6.313], [-5.742, 9.95, 7.116], [-3.827, 13.266, 7.116], [-3.827, 6.633, 7.116], [-1.912, 9.95, 7.116], [-1.912, 3.316, 7.116], [0.002, 6.633, 7.116], [-7.657, 13.266, 7.116], [1.917, 3.316, 7.116], [-3.829, 11.056, 8.659], [-1.914, 14.372, 8.659], [-1.914, 7.739, 8.659], [0.001, 11.056, 8.659], [0.001, 4.422, 8.659], [1.916, 7.739, 8.659], [-5.744, 14.372, 8.659], [3.83, 4.422, 8.659], [-5.745, 9.95, 9.454], [-3.83, 13.267, 9.454], [-3.83, 6.633, 9.454], [-1.915, 9.95, 9.454], [-1.915, 3.317, 9.454], [0.0, 6.633, 9.454], [0.0, 0.0, 9.454], [1.915, 3.317, 9.454], [-1.914, 12.161, 10.251], [-5.741, 12.162, 10.248], [-0.003, 8.846, 10.25], [-3.834, 8.844, 10.251], [1.917, 5.526, 10.25], [-1.913, 5.528, 10.249], [3.832, 2.212, 10.247], [-0.0, 2.209, 10.25], [-0.004, 13.275, 11.799], [-3.826, 13.274, 11.799], [1.913, 9.945, 11.798], [-1.926, 9.948, 11.798], [3.834, 6.635, 11.797], [0.004, 6.636, 11.798], [-1.909, 16.579, 11.798], [1.916, 3.308, 11.797], [-1.912, 12.154, 12.587], [-5.739, 12.161, 12.582], [-0.006, 8.846, 12.592], [-3.835, 8.84, 12.593], [1.92, 5.527, 12.588], [-1.912, 5.529, 12.588], [3.829, 2.218, 12.583], [-0.002, 2.214, 12.59], [-3.835, 11.07, 13.368], [-1.915, 14.376, 13.373], [-1.92, 7.734, 13.362], [-0.011, 11.059, 13.349], [0.012, 4.424, 13.362], [1.925, 7.734, 13.37], [-5.745, 14.364, 13.373], [3.832, 4.418, 13.358], [-2.526, 18.778, 16.041], [-4.287, 16.292, 16.032], [-0.302, 17.109, 16.008], [-4.751, 20.436, 16.022], [-0.77, 21.265, 16.023], [-5.248, 24.574, 16.031], [-6.997, 22.095, 16.048], [-3.002, 22.927, 16.039], [-7.478, 26.222, 16.023], [-9.231, 23.737, 16.02], [-9.714, 27.893, 16.008], [-5.717, 28.717, 16.013], [-0.532, 19.182, 18.029], [-2.286, 16.692, 18.022], [-4.045, 14.206, 18.011], [-2.767, 20.847, 18.029], [-4.527, 18.357, 18.027], [-3.25, 24.993, 18.035], [-4.999, 22.504, 18.034], [-6.752, 20.017, 18.03], [-5.48, 26.656, 18.025], [-7.237, 24.167, 18.035], [-7.716, 28.308, 18.012], [-9.473, 25.824, 18.02], [-2.529, 18.772, 20.052], [-4.284, 16.285, 20.052], [-0.295, 17.114, 20.052], [-4.763, 20.43, 20.052], [-0.773, 21.26, 20.052], [-5.241, 24.576, 20.052], [-6.997, 22.089, 20.052], [-3.007, 22.918, 20.052], [-7.476, 26.235, 20.052], [-9.231, 23.747, 20.052], [-9.71, 27.893, 20.052], [-5.72, 28.722, 20.052], [-0.534, 19.187, 22.102], [-2.289, 16.699, 22.102], [-4.044, 14.212, 22.102], [-2.768, 20.845, 22.102], [-4.523, 18.358, 22.102], [-3.247, 24.991, 22.102], [-5.002, 22.503, 22.102], [-6.757, 20.016, 22.102], [-5.481, 26.649, 22.102], [-7.236, 24.162, 22.102], [-7.715, 28.308, 22.102], [-9.47, 25.82, 22.102]]}, "run_times": ["search of a film's placings with PET-MAD (120 atoms): 50 s on 16 vCPUs (AMD EPYC).", "r²SCAN+rVV10 relaxation of a slab, 5 runs (48 to 120 atoms): 73 to 562 s each on 16 vCPUs (Intel Xeon).", "r²SCAN+rVV10 levels of a slab (120 atoms): 128 s on 16 vCPUs (Intel Xeon)."]}